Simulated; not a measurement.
{"formula": "Sc4Pt5Zn", "space_group": "P4/mmm", "property": "orbital make-up of the electronic states", "method": {"name": "r²SCAN, with Löwdin's projections of the states", "program": "our DFT code", "known_error": "In our tests on 61 crystals, our DFT code and VASP agreed within 0.05 eV on a centre and 1 point on a share nine times in ten, but another choice of orbitals often changes a share by 10 to 60% of itself, and typically moves a centre by 0.1 eV, or by 0.3 for an early metal's d and 0.7 for a metal's p."}, "notes": ["Our DFT code projects the states on free atoms' orbitals, made orthogonal by Löwdin's method, and our own script averages over energy, so counts and shares are approximate.", "A shell's centre is the mean energy of the middle 80% of its filled states, over all its element's atoms, and its marks are the means around their 10% and 90% points. Its count includes its share of the bonds, so a formally empty shell has one too.", "In our tests against measurement (in arXiv:1505.05245 and arXiv:2007.11150), r²SCAN put the d states of Zn and Cd 1.6 to 3.2 eV too high.", "Energies are from the Fermi level, and states are counted down to −12 eV, or −17 for Sc 3d and Zn 3d. A shell may have gaps between its marks, so its centre is a mean and needn't be a level. Weight in a distant band can pull a mark far out, and the centre too.", "Densities of states are of both spins, and are converged to about 5%, except beside narrow peaks and in dips. Those at the Fermi level are averaged over about 0.1 eV, so beside a steep edge they take in its tail.", "The rest of the states lies in shells that aren't named, such as most elements' outer s, or in no orbital, as between the atoms. Most metals' empty p shells aren't projected on, so their neighbours' counts and shares take in part of that weight.", "The d shell of Sc is wide enough to take in part of the neighbours' states, so its weight in the filled states and at the Fermi level can be too high.", "These states are calculated without spin–orbit coupling, which would split Pt 5d."], "structure": {"cell": {"a": 3.276, "c": 15.845}, "sites": [["Sc", "2g", 0, 0, 0.1052], ["Sc", "2g", 0, 0, 0.3136], ["Pt", "1c", 0.5, 0.5, 0], ["Pt", "2h", 0.5, 0.5, 0.2099], ["Pt", "2h", 0.5, 0.5, 0.411], ["Zn", "1b", 0, 0, 0.5]], "relaxed_in": "r²SCAN", "starting_structure": "a calculated one from the Alexandria database"}, "values": {"filled_shells": {"Sc 3d": {"electrons_per_atom": 1.8, "centre_eV": -3.07, "lower_mark_eV": -5.2, "upper_mark_eV": -0.4}, "Pt 5d": {"electrons_per_atom": 9.1, "centre_eV": -3.69, "lower_mark_eV": -5.1, "upper_mark_eV": -2.1}, "Zn 3d": {"electrons_per_atom": 10.0, "centre_eV": -7.67, "lower_mark_eV": -7.9, "upper_mark_eV": -6.8}}, "states_at_the_fermi_level_per_eV_per_atom": 0.47, "mean_states_per_eV_per_atom_in_ranges_from_the_fermi_level": {"−1.5 to 0 eV": 0.4, "−0.3 to 0 eV": 0.49, "0 to 0.3 eV": 0.43, "0 to 1.5 eV": 0.74}, "shares_at_the_fermi_level_percent": {"Sc 3d": 39, "Pt 5d": 25, "the rest": 36}, "states_at_the_fermi_level_per_eV_per_atom_of_its_element": {"Sc 3d": 0.46, "Pt 5d": 0.24, "Zn 3d": 0.004}}, "ground_state": {"method": "r²SCAN", "program": "our DFT code", "energy_above_hull_meV_per_atom": 25, "magnetic_order": "none"}, "notes_on_the_results": {"notes": ["Within 1.5 eV of the Fermi level the density of states, per eV and atom and averaged over about 0.1 eV, is highest (1.32) at the upper end of that range. Within 1.5 eV of the Fermi level it is lowest (0.31) at −1.30 eV."]}, "run_times": {"this_property": ["Our DFT code, r²SCAN single point with density of states (10 atoms, 363 k-points, 2,000-point k-mesh for the density of states): 14 s on 16 vCPUs (AMD EPYC)."]}}